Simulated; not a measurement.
{"formula": "Mg2NiSbO6", "space_group": "P2_1/m", "property": "electric field gradients and quadrupole couplings", "method": {"name": "r²SCAN+U (U = 2.4 eV on Ni)", "program": "our DFT code", "known_error": "In our tests on 74 crystals, none a known magnet or with a U, 83 quadrupole couplings lay typically 10% from the measured ones, but small ones can be far off, and in four salts with nearly degenerate d orbitals Fe's Mössbauer splittings were mostly 1.6 to 3 times too large."}, "notes": ["The gradients are for atoms at rest. Vzz is the tensor's principal value of largest size. A coupling is the size of eQVzz/h, for the isotope's tabulated quadrupole moment Q (Stone, IAEA, INDC(NDS)-0833, 2021). A site's number counts its element's sites in the structure's order.", "Spin–orbit coupling is left out, which can move the gradients at and beside Sb. In our tests it moved some heavy elements' by next to nothing, and Bi's in Bi₂Se₃ by over half.", "The gradient at Ni is less sure than the known error says. In our repeats of gradients over 0.3 × 10²¹ V/m² that passed our other checks, our DFT code's and VASP's sizes differed by over a quarter at 17 of 48 sites of Ni and 12 of 44 of Ir, against 4% of all others.", "The gradients are those of the magnetic state, whose order, uneven filling of the orbitals or slight distortion can give a site a gradient or an asymmetry that the structure's symmetry forbids. Where it makes a site's atoms differ, the largest is given. An NQR line leaves out the hyperfine field of that order, which would split it.", "The remaining notes are on the crystal's structure and ground state.", "In our tests on oxides, the gap in r²SCAN with a U missed measured ones by 0.5 eV on average, and was about as often too wide as too narrow.", "r²SCAN+U can choose the wrong magnetic order, or give one to a crystal that really has none."], "caution": "Some of these results are doubtful; see the notes after them.", "values": {"sites": {"Mg1": {"Vzz_1e21_V_per_m2": -1.99, "asymmetry": 0.07, "isotope": "25Mg", "quadrupole_coupling_size_MHz": 9.57, "highest_NQR_line_MHz": 2.87}, "Mg2": {"Vzz_1e21_V_per_m2": -1.98, "asymmetry": 0.1, "isotope": "25Mg", "quadrupole_coupling_size_MHz": 9.52, "highest_NQR_line_MHz": 2.85}, "Ni": {"Vzz_1e21_V_per_m2": 3.0, "asymmetry": 0.85, "isotope": "61Ni", "quadrupole_coupling_size_MHz": 11.8, "highest_NQR_line_MHz": 6.55}, "Sb": {"Vzz_1e21_V_per_m2": 14.2, "asymmetry": 0.44, "Vzz_axis": "towards a neighbouring O", "isotope": "121Sb", "quadrupole_coupling_size_MHz": 186, "highest_NQR_line_MHz": 54.0}, "O1": {"Vzz_1e21_V_per_m2": 7.43, "asymmetry": 0.37, "isotope": "17O", "quadrupole_coupling_size_MHz": 4.6, "highest_NQR_line_MHz": 1.35}, "O2": {"Vzz_1e21_V_per_m2": 12.1, "asymmetry": 0.43, "isotope": "17O", "quadrupole_coupling_size_MHz": 7.46, "highest_NQR_line_MHz": 2.16}, "O3": {"Vzz_1e21_V_per_m2": 10.9, "asymmetry": 0.64, "isotope": "17O", "quadrupole_coupling_size_MHz": 6.74, "highest_NQR_line_MHz": 1.89}, "O4": {"Vzz_1e21_V_per_m2": 10.0, "asymmetry": 0.09, "isotope": "17O", "quadrupole_coupling_size_MHz": 6.19, "highest_NQR_line_MHz": 1.85}}}, "structure": {"cell": {"a": 5.181, "b": 7.408, "c": 5.278, "beta": 94.21}, "sites": [["Mg", "2e", 0.025, 0.25, 0.5732], ["Mg", "2e", 0.5248, 0.25, 0.0314], ["Ni", "2a", 0, 0, 0], ["Sb", "2d", 0.5, 0, 0.5], ["O", "2e", 0.6329, 0.25, 0.4228], ["O", "2e", 0.8868, 0.25, 0.9276], ["O", "4f", 0.1678, 0.0626, 0.3176], ["O", "4f", 0.3342, 0.0696, 0.804]], "relaxed_in": "r²SCAN+U (U = 2.4 eV on Ni)", "starting_structure": "a calculated one from the Alexandria database"}, "ground_state": {"method": "r²SCAN+U", "program": "our DFT code", "energy_above_hull_meV_per_atom": 128, "magnetic_order": "ferromagnetic", "kind_of_order_is_decided_in_this_method": false}, "notes_on_the_results": {"notes": ["By Löwdin's projections, Sb's p orbital along the axis of Vzz holds 0.62 electrons, and the two across it 0.62 each on average. These counts move charge from anions to cations, so they compare only between sites with like neighbours, and to about 0.03 electron. In our tests an imbalance of under 0.2 electron followed the gradient poorly.", "Where the asymmetry is near 1, Vzz's sign and axis say little.", "The remaining notes are on the crystal's structure and ground state.", "The magnetic order is undecided, since the lowest states are too close to rank with confidence.", "The gap depends on the order: in r²SCAN+U and on the same k-points, another state, with opposed spins and no net moment, has a gap that is 0.07 eV wider.", "The electrons with a U may settle in several states, and this is the lowest that a search found in this cell."]}, "run_times": {"this_property": ["Our DFT code, r²SCAN+U single point with electric field gradients (20 atoms, 192 k-points, spin-polarised): 48 s on 16 vCPUs (AMD EPYC).", "Our DFT code, r²SCAN+U single point (20 atoms, 192 k-points, spin-polarised): 50 s on 16 vCPUs (AMD EPYC).", "Together these used 26 vCPU-minutes."]}}